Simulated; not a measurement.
{"formula": "K4OBrCl", "space_group": "Cmcm", "property": "spin–orbit splittings at the band edges", "method": {"name": "r²SCAN with spin–orbit coupling", "program": "dft", "known_error": "In our tests on 11 semiconductors with no atom heavier than tellurium, r²SCAN's split-off energies were typically 5% under the measured ones (in Carrier and Wei, arXiv:cond-mat/0403409), while its gaps are usually too narrow, and its spin splittings have had only one test against measurement (Sakano et al., arXiv:1205.3005)."}, "notes": ["The bands, and so the gap, were made self-consistent with spin–orbit coupling, with no atom moved.", "The crystal has an inversion, which with time reversal keeps every level twofold, so no band's spins are split.", "The remaining notes are on the crystal's structure and ground state.", "The gap in r²SCAN+rVV10 is typically 20 to 30% too narrow, by our tests."], "values": {"r²SCAN_gap_without_the_coupling_eV": 1.38, "r²SCAN_gap_with_the_coupling_eV": 1.38, "valence_top_at": "Γ", "conduction_bottom_at": "Γ", "valence_spin_splitting_meV": 0, "valence_spin_splitting_coefficient_α_eV_Å": 0, "conduction_spin_splitting_meV": 0, "conduction_spin_splitting_coefficient_α_eV_Å": 0}, "structure": {"cell": {"a": 7.157, "b": 16.079, "c": 7.164}, "sites": [["K", "4c", 0, 0.0893, 0.25], ["K", "4c", 0, 0.4044, 0.25], ["K", "8d", 0.25, 0.25, 0], ["O", "4c", 0, 0.2474, 0.25], ["Br", "4c", 0, 0.605, 0.25], ["Cl", "4c", 0, 0.8909, 0.25]], "relaxed_in": "r²SCAN+rVV10", "starting_structure": "a calculated one from the Alexandria database"}, "ground_state": {"method": "r²SCAN+rVV10", "program": "dft", "energy_above_hull_meV_per_atom": 20, "magnetic_order": "none"}, "notes_on_the_results": {"notes": ["Without the coupling, neither edge is a threefold level that lies clear of the other bands, so no split-off energy is given."]}, "run_times": {"this_property": ["r²SCAN single point, 2 runs (14 atoms): 12 s (36 k-points) and 45 s (120 k-points) on 4 vCPUs (Intel Xeon).", "r²SCAN single point with band energies (14 atoms, 36 k-points, bands at 51 k-points): 5 s on 16 vCPUs (AMD EPYC).", "r²SCAN single point with band energies (14 atoms, 36 k-points, bands at 4 k-points): 13 s on 4 vCPUs (Intel Xeon).", "r²SCAN+SOC single point with band energies (14 atoms, 36 k-points, with a search for the band edges over many further k-points): 30 s on 16 vCPUs (Intel Xeon).", "Together these used 14 vCPU-minutes."]}}